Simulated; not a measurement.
{"formula": "Ca(N3)2", "space_group": "Fddd", "property": "point defect", "of": {"defect": "O on N's site", "site": ["N", "32h", 0.0261, 0.3065, 0.9986]}, "method": {"name": "r²SCAN supercell at one k-point, searched from several starting structures in PBEsol, corrected for its size, and set against HSE06's band edges", "program": "VASP 6.6.1, with our DFT code for the band edges and the permittivity, and pydefect 0.10.1 for the correction", "known_error": "Twenty donors' levels were 0.15 eV from measured ones on average, but the seven deeper than 0.1 eV were 0.4 off and the worst 1.4; formation energies were 0.5 eV off for Schottky and Frenkel pairs, nearly all in halides, and a like calculation of neutral oxygen vacancies was 0.8 eV off."}, "notes": ["The remaining notes are on the crystal's structure and ground state.", "r²SCAN makes azides too stable beside N₂. So an azide can seem stable though the real one would release energy by giving off N₂.", "The gap in r²SCAN is typically 20 to 30% too narrow, by our tests."], "caution": "Some of these results are doubtful; see the notes after them.", "structure": {"origin_choice": 2, "cell": {"a": 5.909, "b": 11.049, "c": 11.28}, "sites": [["Ca", "8a", 0.125, 0.125, 0.125], ["N", "16g", 0.125, 0.125, 0.4994], ["N", "32h", 0.0261, 0.3065, 0.9986]], "relaxed_in": "r²SCAN", "starting_structure": "a calculated one from the Materials Project"}, "values": {"host_band_gap_eV": 4.77, "stable_charges": [1, 0, -1], "transition_levels": [{"charges": "+1/0", "above_valence_band_eV": 1.79, "below_conduction_band_eV": 2.97}, {"charges": "0/-1", "above_valence_band_eV": 2.55, "below_conduction_band_eV": 2.21}], "formation_energy_with_fermi_level_at_valence_band_top_eV": {"+1": 2.05, "0": 3.85, "-1": 6.4, "-2": 11.45}, "formation_energy_with_fermi_level_in_mid_gap_eV": 3.85, "growth_for_these_energies": {"chemical_potentials_from_elements_at_0_K_eV": {"O": -4.5, "N": 0.0}, "in_equilibrium_with": ["the phases into which the crystal would decompose, in its place", "solid CaN₂ from the Materials Project", "solid CaO from the Materials Project"]}, "unpaired_electrons": {"+1": 0, "0": 1, "-1": 0}, "capture_of_a_carrier": {"charge_before": -1, "captures": "hole", "zero_phonon_line_eV": 2.55, "relaxation_energy_eV": 1.32, "mean_phonon_energy_meV": 66, "huang_rhys_factor": 20.0, "classical_barrier_to_nonradiative_capture_eV": 0.29, "emission_peak_if_radiative_eV": 1.24, "emission_width_at_300_K_eV": 0.75}}, "ground_state": {"method": "r²SCAN", "program": "our DFT code", "energy_above_hull_meV_per_atom": 86, "magnetic_order": "none"}, "notes_on_the_results": {"notes": ["Charges from +1 to −3 were calculated, in a supercell of 56 atoms whose images lie 9.9 Å apart. There, at one mean-value k-point, away from Γ, VASP relaxed 18 defect structures with PBEsol, and then, with r²SCAN, the best at each charge that the defect held. A relaxation stops, often at its first step in the second functional, once it is predicted to gain under 4 meV more in the first or 8 meV in the second, and that gain is counted. One that runs out of steps may have up to 50 meV left. The size correction (after Kumagai and Oba) uses a static permittivity of 5.1 to 9.6 by axis. Of two sites it is on the one that is lowest at a charge of +1, by 4.43 eV in PBEsol. Its other charges were started only there, and on another site its levels may differ.", "Aligned by the mean electrostatic potential, HSE06's valence-band top lies 0.45 eV below r²SCAN's, and its conduction-band bottom 0.38 eV above r²SCAN's, whose gap is 3.93 eV with the supercell's settings. Unless it is said below, a deep level stays put while those edges move, so its depth changes by that edge's shift.", "At a charge of +1, it has 1 N at 1.19 Å, where N had 1 N at 1.17 Å. At a charge of 0, with one unpaired electron and 95% of the atoms' spin on two N and one O, it has 1 N at 1.31 Å, where N had 1 N at 1.17 Å. At a charge of −1, it has 1 N at 2.03 Å and 2 Ca at 2.11 to 2.14 Å, where N had 1 N at 1.17 Å, and lies 0.4 Å off the site, and one N atom has moved 0.7 Å off its site.", "By these energies the crystal can't form from N₂ at 1000 K and 1 bar (−1.03 eV for N), so, of the growths that its competing phases allow, the one that needs the least of that gas is taken, whether or not it is the best. These energies put the crystal 77 meV per atom above its competing phases of other formulas, so it is taken as level with them, which narrows the chemical potentials' range or fixes them.", "At a charge of −1 the defect can capture a hole from the valence-band top, which frees 2.55 eV. The atoms then move, by 3.6 amu^½ Å in mass-weighted distance, and give 1.32 eV to phonons, so the emission peaks at 1.24 eV. Of that relaxation, 0.41 eV is the correction for the cell's size, mostly for the ions' polarisation beyond it. The motion and its forces are only those within the cell. By the forces that set off that motion, the phonons' mean energy is 66 meV, and so the Huang–Rhys factor is 20. That makes the band 0.69 eV wide at half its height in the cold, and 0.75 eV at 300 K. The two states' parabolas cross 0.29 eV up, which is the classical barrier to capture without light. Any error in HSE06's gap passes into these energies. Stiff modes rule the phonons' mean energy, so the Huang–Rhys factor is a lower bound. The hole is taken from its band's edge, though by this method it first traps itself in this crystal, by 0.67 eV, which would lower the zero-phonon line by as much. In our tests in GaN, this method's emission peaks were 0.15 to 0.9 eV too low.", "With the Fermi level at the valence-band top, the formation energy is 17.09 eV at a charge of −3. By these runs that charge is never stable, and in a larger cell the defect may not keep it.", "No growth is in equilibrium with so unstable a crystal. Its own atoms' chemical potentials are on average 0.08 eV higher than those that are used, and one element's may be many times that, which would shift the formation energies, but not the levels.", "Only the nearest neighbours are listed, so longer bonds may be left out. HSE06 often makes so wide a gap too narrow, by a few tenths of an eV or, in the widest, by over 2 eV, so levels may lie further from one edge or both than is given, and one just inside the true gap may be missed. The edges' error also passes into the formation energies of charged states, and of those with a shallow or localised carrier.", "The remaining notes are on the crystal's structure and ground state.", "Learned potentials relaxed some other structures of this formula and put them higher, and DFT didn't calculate them, so one may still be lower."]}, "run_times": {"this_property": ["Our DFT code, r²SCAN single point (14 atoms, 45 k-points): 6 s on 4 vCPUs (Intel Xeon Platinum 8259CL).", "Our DFT code, HSE06 single point with band energies (14 atoms, 45 k-points, bands at 4 k-points): 38 s on 16 vCPUs (AMD EPYC).", "Our DFT code, r²SCAN single point with band energies (14 atoms, 5×5×5 k-mesh, bands at 4 k-points): 9 s on 4 vCPUs (AMD EPYC).", "Our DFT code, r²SCAN DFPT Γ-point phonons, permittivity and Born charges with their ground state (14 atoms, 45 k-points, further k-points of its own for the field's response): 15 s on 16 vCPUs (AMD EPYC).", "pydefect, finite-size charge corrections, 21 runs: 2 to 3 s each on 4 vCPUs (AMD EPYC), summing to 52 s.", "Its runs, timed or not, include those on the perfect crystal, and any on an element, but not those behind its hull of competing phases."]}}